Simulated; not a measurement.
{"formula": "BaZn3In2O7", "space_group": "P6_3mc", "property": "refractive index and optical absorption", "method": {"name": "r²SCAN by independent particles, moved to HSE06's gap, without excitons, local fields, phonons or spin–orbit coupling", "program": "dft", "known_error": "In our tests on 54 crystals with direct gaps over 1.2 eV, it missed the refractive index measured below the gap by 3% on average, while Abbe numbers were about a quarter too high, and absorption near the edge was often only half the measured."}, "notes": ["The onsets share the error of HSE06's gap. In our tests on 31 oxides and halides of Zn, Cd, Ga, In, Ge, Sn or Sb, HSE06's gap was nearly always narrower than the measured one, by 0.55 eV on average.", "The remaining notes are on the crystal's structure and ground state.", "The gap of an oxide of Zn, Cd, In or tetravalent Sn in r²SCAN is often half the real one."], "values": {"refractive_index_at_long_wavelengths": 1.96, "electronic_permittivity": 3.84, "refractive_index_at_589_nm": 2.04, "birefringence_at_long_wavelengths": 0.004, "birefringence_at_589_nm": 0.002, "abbe_number": null, "onset_of_direct_absorption_at_1_per_μm_eV": 2.73, "onset_above_band_gap_eV": 0.06, "onset_of_direct_absorption_at_10_per_μm_eV": 3.79, "direct_absorption_at_589_nm_per_μm": 0, "efficiency_of_an_ideal_solar_cell_0.5_μm_thick_by_direct_absorption_percent": 8.0}, "structure": {"cell": {"a": 6.354, "c": 10.337}, "sites": [["Ba", "2b", "1/3", "2/3", 0], ["Zn", "6c", 0.1766, 0.8234, 0.3407], ["In", "2a", 0, 0, 0.0982], ["In", "2b", "1/3", "2/3", 0.6567], ["O", "2a", 0, 0, 0.2985], ["O", "6c", 0.1744, 0.8256, 0.5313], ["O", "6c", 0.4921, 0.5079, 0.7824]], "relaxed_in": "r²SCAN", "starting_structure": "a calculated one from the Open Quantum Materials Database"}, "ground_state": {"method": "r²SCAN", "program": "dft", "energy_above_hull_meV_per_atom": 28, "magnetic_order": "none"}, "notes_on_the_results": {"notes": ["Every transition is moved up by 1.12 eV, which makes the least direct gap 2.67 eV, as in HSE06. That is also its band gap.", "The transition across r²SCAN's least direct gap, at Γ, is forbidden or nearly so: its Kane energy 2|p|²/m is under 0.01 eV. The first transition at that point whose mean Kane energy is 1 eV or more lies 0.04 eV higher.", "Some polarisation reaches 1 per μm at 2.72 eV, and at 2.90 eV all of them do, a spread of 0.18 eV. By axis, it is first reached at 2.72 eV across c and 2.90 eV along c.", "Up to 10 eV, the mean ε₂, smoothed by 0.1 eV, has peaks of 1.5 at 5.2 eV and 3.4 at 8.3 eV.", "The mean index rises by 0.0898 from 656 to 486 nm, for an Abbe number of 11.6, which doesn't count, since the crystal absorbs at or near those wavelengths.", "Sunlight (AM1.5G) offers 4.3 mA/cm² above the band gap of 2.67 eV, of which a film 500 nm thick on a mirror, with no reflection at its front, absorbs 3.7. With only the radiative loss of a perfect absorber with that gap, a film's efficiency would be 8.0%."]}, "run_times": {"this_property": ["HSE06 single point with band energies (26 atoms, 48 k-points, bands at 4 k-points): 71 s on 16 vCPUs (AMD EPYC).", "r²SCAN single point with independent-particle optics (26 atoms, 75 k-points, 202 bands, k·p interpolation between the k-points): 97 s on 4 vCPUs (AMD EPYC).", "r²SCAN single point with independent-particle optics (26 atoms, 75 k-points, 1 k-point for the optics, 47 empty bands): 33 s on 4 vCPUs (AMD EPYC).", "Together these used 28 vCPU-minutes."]}}